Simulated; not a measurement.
{"formula": "Cr", "space_group": "Im-3m", "property": "the elastic constants, and the bulk, shear and Young's moduli", "method": {"name": "small strains, starting from the crystal as relaxed in optB88-vdW", "program": "VASP 6.6.1", "run_in": "optB88-vdW", "as_run": ["VASP strained the relaxed crystal, in optB88-vdW."], "in_general": "The cell is strained slightly along each independent direction, its atoms are relaxed, and the elastic constants are read from the stresses, in the ground state's own method and magnetic order. The moduli are Hill's means for a dense polycrystal at 0 K. They say how a perfect crystal gives at first, and nothing of when it yields or breaks. Our DFT code, VASP or ABINIT gives the forces and stresses, and our own scripts fit the constants to them. Outside our DFT code they also relax the atoms, and they correct VASP's stress for its cutoff."}, "notes": ["VASP strained the relaxed crystal, in optB88-vdW."], "values": {"bulk_modulus_in_GPa": 199, "shear_modulus_in_GPa": 124, "Young's_modulus_in_GPa": 308}, "structure": {"cell": {"a": 2.856}, "sites": [["Cr", "2a", 0, 0, 0]], "relaxed_in": "optB88-vdW", "starting_structure": "a measured one from the Crystallography Open Database"}, "notes_on_the_results": {"notes": ["Elastic constants in GPa (atoms relaxed under strains of about 2%): C₁₁ = 451, C₁₂ = 72.5, C₄₄ = 92.6.", "A polycrystal, by Hill's mean: bulk modulus 199 GPa, shear modulus 124 GPa, Young's modulus 308 GPa, Poisson's ratio 0.24."]}, "run_times": {"this_calculation": ["The learned potential PET-OMat, finite-difference Hessian to precondition DFT's relaxation, 3 runs (2 atoms): 1 s each on 4 vCPUs (AMD EPYC), summing to 3 s.", "VASP, optB88-vdW relaxation in a fixed cell for the elastic constants, 3 runs (2 atoms, 29×29×29 k-mesh, spin-polarised, 1 step): 1.9 to 14 min each on 16 vCPUs (AMD EPYC), summing to 28 min.", "Together these used 7.4 vCPU-hours."]}}